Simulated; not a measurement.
{"reaction": "In(OtBu)3 + HF → InF(OtBu)2 + tBuOH", "what": "Exchange of OtBu in tris(tert-butoxo)indium with HF, in the gas", "ligands": {"OtBu": "tert-butoxo"}, "about": "Each species is calculated as one uncharged molecule in vacuum, in its lowest form found, whatever its form in a real solid, liquid or vapour. Molecules are chosen to fill series, and some have never been made.", "series": ["Exchange of OtBu in M(OtBu)3 with HF, in the gas", "Exchange of X in InX3 with HF, in the gas", "Exchange of OtBu in In(OtBu)3 with a co-reactant, in the gas"], "method": {"program": "The DFT code, in Gaussian basis sets, with all electrons and scalar relativity (X2C).", "structures": "Shapes, conformers and spins were searched with the learned potential OrbMol-v2. The lowest few of each spin were then relaxed in PBE0-D3(BJ), which also gave the harmonic vibrations. That used x2c-TZVPPall on C and H, and the energies' basis on other atoms.", "energies": "Single points on those structures, each with a search for lower electronic states, in x2c-TZVPPall (quadruple zeta from K on) with added diffuse functions, and with no counterpoise correction. Open shells are unrestricted, and so is a singlet where that lowers it. Each species has the spin that is lowest in ωB97M-V, which is the main method. ωB97M(2) is a double hybrid.", "CCSD(T)": "On restricted Hartree–Fock orbitals, in x2c-TZVPPall, plus MP2's change on going to x2c-QZVPPall with added diffuse functions. Hf to Hg instead have cc-pwCVTZ-PP and cc-pwCVQZ-PP, with core potentials. The valence is correlated, with any shells just under it, and the rest is frozen. It isn't extrapolated to a complete basis.", "thermal_terms": "An ideal gas at 1 bar, of rigid rotors with PBE0-D3(BJ)'s unscaled harmonic vibrations. The entropy of modes under about 100 cm⁻¹ is damped by Grimme's formula. Only one conformer counts, so entropies and free energies of floppy molecules are rough. All the methods share these terms, and the spin–orbit shift.", "charges_and_bond_orders": "Intrinsic charges and spin populations come from the DFT code's own form of intrinsic atomic orbitals, and bond orders are Wiberg–Mayer indices in similar orbitals.", "spin_orbit_coupling": "Its shift is that of self-consistent two-component PBE0, in a triple-zeta basis with spin–orbit core potentials on heavy atoms. A light degenerate radical has its first-order lowering instead, and a free F, Cl or Br atom has its hydride's shift plus that lowering (an atom's from the DFT code's built-in PBE atom)."}, "check_against_measurements": "This reaction counts as unchecked, as the check had too few cases like it. On 30 measured exchange enthalpies (nearly all the mean, per ligand, of replacing all of a centre's halides, methyls or hydrides with HF or water), ωB97M-V is off by a mean of 5 kJ/mol (11%), and passes the marks that were set beforehand.", "check_of_the_search": "Of 139 random reactions that were searched again, with 2.5 times the effort and other random starts, 0 of 263 species and 2 of 32 saddles came out over 4 kJ/mol lower. The largest fall in a barrier was 41 kJ/mol (13%). The reaction enthalpies moved by a mean of 0.1 kJ/mol (0.04%). That leaves out 1 whose repeat hadn't ended.", "products_less_reactants": {"enthalpy_at_298_K_kJ_per_mol": {"ωB97M-V": -22.8, "PBE0-D3(BJ)": -23.1, "r²SCAN-D4": -26.5, "ωB97M(2)": -18.6, "CCSD(T)": -12.2}, "agreement": "The 5 values agree on its sign. They span 14 kJ/mol, or 63% of ωB97M-V's.", "its_parts_kJ_per_mol": {"ωB97M-V electronic energy": -26.0, "spin–orbit shift": 0.1, "PBE0-D3(BJ) zero-point energy": 7.4, "heating to 298 K": -4.3}, "PBE0-D3(BJ)_entropy_at_298_K_J_per_mol_K": 48, "ωB97M-V_Gibbs_energy_at_1_bar_kJ_per_mol": {"298 K": -37, "500 K": -49, "700 K": -61}, "D3(BJ)_dispersion's_part_of_PBE0's_value_kJ_per_mol": 14.3}, "barrier": {"path": "One step, in the reactant's spin, in which one molecule of the co-reactant binds to the centre, and passes a hydrogen to the leaving ligand's donor atom. No other mechanism was searched, and one may be faster. Any complex of the two reactants isn't calculated here. Where a Lewis acid meets a base such as NH3 or H2O, the barrier from their complex can be higher by 100 kJ/mol or more.", "no_result": "In 32 tries the learned potential OrbMol-v2 found no saddle point that joins these reactants and products. That doesn't show that there is none."}, "species": [{"species": "In(OtBu)3", "name": "tris(tert-butoxo)indium", "formula": "C12H27InO3", "spin": "singlet", "starts_relaxed": {"by the learned potential": 48, "by DFT, until clearly higher": 1}, "in_PBE0-D3(BJ)": {"bonds_to_the_centre": [{"ligand": "OtBu", "count": 3, "distances_Å": {"In–O": 1.98}, "bond_order": 0.78, "relaxed_force_constant_N_per_m": 287, "ligand's_intrinsic_charge_e": -0.43}], "angles_degrees": {"O–In–O": [120]}, "centre's_charge_e": {"intrinsic": 1.28, "Bader": 1.81}, "dipole_moment_D": 0.01, "highest_filled_level_eV": -7.45, "orbital_gap_eV": 6.08, "zero_point_energy_kJ_per_mol": 986.5, "entropy_at_298_K_J_per_mol_K": 637, "strongest_harmonic_infrared_bands_[cm⁻¹,km/mol]": [[977, 414], [1215, 441], [1388, 125], [3107, 149], [3134, 240]], "atoms_Å": "In 0.000 0.000 0.000; C 0.188 1.139 -3.162; C 1.326 1.484 -2.210; C 2.648 1.540 -2.961; C 1.049 2.815 -1.521; O 1.476 0.457 -1.239; H -0.766 1.106 -2.625; H 0.369 0.166 -3.623; H 0.092 1.883 -3.955; H 3.462 1.764 -2.269; H 2.627 2.309 -3.736; H 2.853 0.577 -3.431; H 0.990 3.633 -2.243; H 0.094 2.780 -0.987; H 1.846 3.041 -0.810; C -3.227 -0.786 0.564; C -2.797 0.662 0.768; C -2.381 0.888 2.216; C -3.926 1.609 0.387; O -1.720 0.976 -0.104; H -4.095 -1.035 1.179; H -2.420 -1.469 0.846; H -3.487 -0.955 -0.483; H -1.573 0.202 2.494; H -3.211 0.711 2.902; H -2.036 1.915 2.350; H -4.807 1.440 1.009; H -4.203 1.460 -0.658; H -3.604 2.644 0.511; C 1.758 -2.869 0.137; C 1.471 -2.143 1.445; C 2.606 -1.182 1.774; C 1.278 -3.143 2.577; O 0.245 -1.431 1.346; H 2.665 -3.474 0.208; H 0.925 -3.527 -0.116; H 1.906 -2.152 -0.676; H 2.752 -0.467 0.958; H 3.550 -1.713 1.916; H 2.379 -0.634 2.690; H 2.178 -3.743 2.728; H 1.048 -2.618 3.505; H 0.448 -3.812 2.347"}}, {"species": "HF", "name": "hydrogen fluoride", "formula": "HF", "smiles": "F", "spin": "singlet"}, {"species": "InF(OtBu)2", "name": "bis(tert-butoxo)fluoroindium", "formula": "C8H18FInO2", "spin": "singlet", "starts_relaxed": {"by the learned potential": 32, "by DFT, until clearly higher": 2}, "in_PBE0-D3(BJ)": {"bonds_to_the_centre": [{"ligand": "F", "count": 1, "distances_Å": {"In–F": 1.966}, "bond_order": 0.57, "relaxed_force_constant_N_per_m": 292, "ligand's_intrinsic_charge_e": -0.62}, {"ligand": "OtBu", "count": 2, "distances_Å": {"In–O": 1.961}, "bond_order": 0.84, "relaxed_force_constant_N_per_m": 310, "ligand's_intrinsic_charge_e": -0.4}], "angles_degrees": {"F–In–O": [118], "O–In–O": [124]}, "centre's_charge_e": {"intrinsic": 1.41, "Bader": 1.88}, "dipole_moment_D": 0.17, "highest_filled_level_eV": -7.75, "orbital_gap_eV": 5.85, "zero_point_energy_kJ_per_mol": 662.5, "entropy_at_298_K_J_per_mol_K": 536, "strongest_harmonic_infrared_bands_[cm⁻¹,km/mol]": [[968, 259], [1208, 263], [1390, 88], [3110, 96], [3137, 141]], "atoms_Å": "In 0.000 0.000 0.000; F 0.180 -0.566 -1.874; C -1.408 -3.351 2.183; C -0.962 -2.653 0.906; C -2.093 -2.633 -0.113; C 0.267 -3.338 0.325; O -0.637 -1.321 1.301; H -2.272 -2.838 2.609; H -1.681 -4.389 1.982; H -0.603 -3.337 2.919; H -2.404 -3.645 -0.379; H -2.956 -2.103 0.294; H -1.771 -2.137 -1.035; H 0.585 -2.841 -0.597; H 1.086 -3.312 1.046; H 0.059 -4.381 0.079; C -0.143 2.950 -1.613; C 0.927 2.761 -0.546; C 2.216 2.244 -1.170; C 1.180 4.068 0.192; O 0.468 1.850 0.450; H 0.160 3.695 -2.351; H -0.321 2.012 -2.150; H -1.076 3.280 -1.153; H 2.035 1.308 -1.708; H 2.965 2.071 -0.396; H 2.623 2.958 -1.889; H 1.539 4.838 -0.493; H 0.259 4.418 0.660; H 1.927 3.919 0.973"}}, {"species": "tBuOH", "name": "tert-butanol", "formula": "C4H10O", "smiles": "CC(C)(C)O", "spin": "singlet"}], "run_times": ["search over shapes, conformers and spins, with the learned potential OrbMol-v2, 4 runs (2 to 43 atoms): 10 to 438 s each on 4 vCPUs (AMD EPYC).", "PBE0-D3(BJ) relaxations and vibrations, in the DFT code, 2 runs (30 to 43 atoms): 355 to 503 s each on 16 vCPUs (AMD EPYC).", "single points in four functionals, with PBE0's charges and bond orders, in the DFT code, 2 runs (30 to 43 atoms): 166 to 329 s each on 16 vCPUs (AMD EPYC).", "PBE0-D3(BJ) relaxations and vibrations, in the DFT code, 2 runs (2 to 15 atoms): 4 to 30 s each on 4 vCPUs (AMD EPYC).", "single points in four functionals, with PBE0's charges and bond orders, in the DFT code, 2 runs (2 to 15 atoms): 9 to 38 s each on 4 vCPUs (AMD EPYC).", "PBE0 single points without and with spin–orbit coupling, in the DFT code (43 atoms): 34 s on 16 vCPUs (AMD EPYC).", "CCSD(T) in a triple-zeta basis, and MP2 in a quadruple-zeta one, in the DFT code, 2 runs (30 to 43 atoms): 61 to 175 s each on one H200.", "PBE0 single points without and with spin–orbit coupling, in the DFT code, 2 runs (2 to 15 atoms): 3 to 5 s each on 4 vCPUs (AMD EPYC).", "CCSD(T) in a triple-zeta basis, and MP2 in a quadruple-zeta one, in the DFT code (2 atoms): 3 s on 4 vCPUs (AMD EPYC).", "PBE0 single points without and with spin–orbit coupling, in the DFT code (30 atoms): 34 s on 8 vCPUs (AMD EPYC).", "CCSD(T) in a triple-zeta basis, and MP2 in a quadruple-zeta one, in the DFT code (15 atoms): 28 s on 16 vCPUs (AMD EPYC).", "search for the saddle point, with the learned potential OrbMol-v2 (45 atoms): 2,859 s on 4 vCPUs (AMD EPYC)."]}